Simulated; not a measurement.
{"formula": "Li4BiGaO6", "space_group": "C2", "property": "refractive index and optical absorption", "method": {"name": "r²SCAN by independent particles, moved to HSE06's gap, without excitons, local fields, phonons or spin–orbit coupling", "program": "dft", "known_error": "In our tests on 54 crystals with direct gaps over 1.2 eV, it missed the refractive index measured below the gap by 3% on average, while Abbe numbers were about a quarter too high, and absorption near the edge was often only half the measured."}, "notes": ["If p, d or f levels of Bi form a band edge, spin–orbit coupling mixes them, which can brighten a weak or forbidden transition, though not one that parity forbids, and can shrink the spread between polarisations.", "The onsets share the error of HSE06's gap. In our tests on 31 oxides and halides of Zn, Cd, Ga, In, Ge, Sn or Sb, HSE06's gap was nearly always narrower than the measured one, by 0.55 eV on average.", "The remaining notes are on the crystal's structure and ground state.", "The gap in r²SCAN is typically 20 to 30% too narrow, by our tests."], "values": {"refractive_index_at_long_wavelengths": 1.94, "electronic_permittivity": 3.75, "refractive_index_at_589_nm": 1.99, "refractive_index_at_589_nm_by_polarisation": {"nearly perpendicular to the ab plane": 1.94, "along b": 2.01, "at 6° from a": 2.01}, "birefringence_at_long_wavelengths": 0.067, "birefringence_at_589_nm": 0.074, "abbe_number": 25, "onset_of_direct_absorption_at_1_per_μm_eV": 3.94, "onset_above_band_gap_eV": 0.18, "onset_of_direct_absorption_at_10_per_μm_eV": 4.31, "direct_absorption_at_589_nm_per_μm": 0, "efficiency_of_an_ideal_solar_cell_0.5_μm_thick_by_direct_absorption_percent": 0.1}, "structure": {"cell": {"a": 5.221, "b": 9.092, "c": 5.181, "beta": 109}, "sites": [["Li", "2a", 0, 0, 0], ["Li", "2a", 0, 0.3188, 0], ["Li", "2a", 0, 0.6851, 0], ["Li", "2b", 0, 0.1646, 0.5], ["Bi", "2b", 0, 0.4986, 0.5], ["Ga", "2b", 0, 0.8321, 0.5], ["O", "4c", 0.2254, 0.6715, 0.7366], ["O", "4c", 0.2387, 0.8371, 0.2661], ["O", "4c", 0.2416, 0.9851, 0.7335]], "relaxed_in": "r²SCAN", "starting_structure": "a calculated one from the Open Quantum Materials Database"}, "ground_state": {"method": "r²SCAN", "program": "dft", "energy_above_hull_meV_per_atom": 9, "magnetic_order": "none"}, "notes_on_the_results": {"notes": ["Every transition is moved up by 0.99 eV, which makes the least direct gap 3.90 eV, as in HSE06. The band gap in HSE06 is 3.76 eV, and without phonons nothing is absorbed between the two.", "The transition across r²SCAN's least direct gap, at Γ, is weak: its Kane energy 2|p|²/m is 0.74 eV, as a mean over polarisations. That is summed over the 2 transitions within about 0.03 eV of the lowest. The first transition at that point whose mean Kane energy is 1 eV or more lies 0.23 eV higher.", "Some polarisation reaches 1 per μm at 3.90 eV, and at 4.07 eV all of them do, a spread of 0.17 eV. The first polarisation lies at 36° from c and the last at 18° from a, 89° apart.", "Up to 11 eV, the mean ε₂, smoothed by 0.1 eV, has peaks of 2.9 at 4.7 eV, 1.8 at 5.9 eV, 5.4 at 8.6 eV and 4.5 at 10.2 eV."]}, "run_times": {"this_property": ["HSE06 single point with band energies (12 atoms, 100 k-points, bands at 7 k-points): 44 s on 16 vCPUs (Intel Xeon).", "r²SCAN single point with independent-particle optics (12 atoms, 135 k-points, 68 bands, k·p interpolation between the k-points): 64 s on 4 vCPUs (Intel Xeon).", "r²SCAN single point with independent-particle optics (12 atoms, 135 k-points, 1 k-point for the optics, 18 empty bands): 25 s on 4 vCPUs (Intel Xeon).", "Together these used 18 vCPU-minutes."]}}